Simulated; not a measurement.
{"formula": "Sr2SbO2Te2", "space_group": "C2/m", "property": "plasma frequency and Fermi velocity", "method": {"name": "r²SCAN+rVV10", "program": "The DFT code and BoltzTraP2 26.3.1", "known_error": "In our tests on 28 metals, its plasma frequencies missed the measured ones by 13% in the median and were mostly too high, most of all in the magnets Fe and FeSn, at 1.7 and 2.6 times the measured."}, "notes": ["BoltzTraP2 interpolated the bands from 947 irreducible k-points. The sums over the Fermi surface are at 300 K, without spin–orbit coupling. The plasma frequency is Drude's, unscreened. All electrons are taken to have one mean free path λ, which isn't calculated. Correlations that make electrons heavier are left out."], "caution": "Some of these results are doubtful; see the notes after them.", "structure": {"cell": {"a": 12.624, "b": 4.068, "c": 7.818, "beta": 120.91}, "sites": [["Sr", "4i", 0.2021, 0, 0.7707], ["Sb", "2a", 0, 0, 0], ["O", "4i", 0.1842, 0, 0.0713], ["Te", "4i", 0.4459, 0, 0.6836]], "relaxed_in": "r²SCAN+rVV10", "starting_structure": "a calculated one from the Alexandria database"}, "values": {"plasma_frequency_eV": 2.09, "rms_fermi_velocity_1e5_m_per_s": 4.73, "resistivity_times_mean_free_path_1e-16_ohm_m2": 54.1, "lowest_plasma_frequency_eV": 0.43, "highest_plasma_frequency_eV": 3.26, "resistivity_times_mean_free_path_along_best_axis_1e-16_ohm_m2": 22.6, "resistivity_times_mean_free_path_along_worst_axis_1e-16_ohm_m2": null}, "ground_state": {"method": "r²SCAN+rVV10", "program": "dft", "energy_above_hull_meV_per_atom": 106, "magnetic_order": "none"}, "notes_on_the_results": {"notes": ["The plasma frequency is 3.26 eV along b, 1.50 along c and 0.43 normal to the bc plane, with a root mean square of 2.09. On their own k-mesh, these sums have 0.18 states per eV and atom at the Fermi level.", "The resistivity times λ is 22.6 × 10⁻¹⁶ Ω m² along b, 94.7 along c and 1300 normal to the bc plane, with a harmonic mean of 54.1. A product of over 999 isn't given as a value, since it is only rough, and the k-mesh's noise can make it far too low."]}, "run_times": {"this_property": ["r²SCAN+rVV10 single point with band energies, 5 runs (7 atoms, 288 k-points): from 9 s (bands at 128 k-points) to 13 s (bands at 320 k-points) on 16 vCPUs (AMD EPYC), summing to 57 s.", "BoltzTraP2, band interpolation and Boltzmann transport, 3 runs (7 atoms, 1 band): from 2 s (128 irreducible k-points) to 6 s (947 irreducible k-points) on 4 vCPUs (AMD EPYC), summing to 11 s.", "Together these used 16 vCPU-minutes."]}}